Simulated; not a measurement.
{"formula": "CsAgZrSe2S", "space_group": "P2_1/m", "property": "effective masses", "method": {"name": "r²SCAN+rVV10 without spin–orbit coupling or phonons, as the bare bands' conductivity masses, averaged over each edge's carriers at 300 K", "program": "The DFT code and BoltzTraP2 26.3.1", "known_error": "In our tests against HSE06 with spin–orbit coupling, r²SCAN's mean masses were 8% off for the electrons of 12 semiconductors and 13% off for the holes of nine, which were mostly too light."}, "notes": ["A carrier's mass is the harmonic mean over directions.", "The distance to the next band is the least at one k-point, among the states within 0.1 eV of the edge.", "Coordinates of k are in the reciprocal axes of the conventional cell.", "The remaining notes are on the crystal's structure and ground state.", "r²SCAN+rVV10 puts Cu's and Ag's filled d levels too high, so such a compound's gap is typically 0.6 to 1.1 eV too narrow, and can close."], "values": {"electron_mass_mₑ": 0.89, "electron_masses_by_direction_mₑ": {"along b": 0.39, "at 8° from the normal to the bc plane": 1.7, "at 8° from c": 4.2}, "electron_density_of_states_mass_mₑ": 1.3, "effective_density_of_conduction_states_at_300_K_per_cm3": 3.7e+19, "conduction_bottom_at": "zone-boundary point k = (0, 0, 0.5)", "distance_to_the_next_conduction_band_eV": 0.13, "hole_mass_mₑ": 0.82, "hole_masses_by_direction_mₑ": {"along b": 0.37, "along [101]": 1.2, "at 5° from [10−1]": 13}, "hole_density_of_states_mass_mₑ": 1.3, "effective_density_of_valence_states_at_300_K_per_cm3": 3.9e+19, "valence_top_at": "Γ", "distance_to_the_next_valence_band_eV": 0.12}, "structure": {"cell": {"a": 9.043, "b": 3.987, "c": 9.961, "beta": 112.82}, "sites": [["Cs", "2e", 0.2455, 0.25, 0.2825], ["Ag", "2e", 0.0729, 0.25, 0.6059], ["Zr", "2e", 0.6908, 0.25, 0.1592], ["Se", "2e", 0.1229, 0.25, 0.8807], ["Se", "2e", 0.5239, 0.25, 0.8589], ["S", "2e", 0.7622, 0.25, 0.428]], "relaxed_in": "r²SCAN+rVV10", "starting_structure": "a calculated one from the Open Quantum Materials Database"}, "ground_state": {"method": "r²SCAN+rVV10", "program": "dft", "energy_above_hull_meV_per_atom": 18, "magnetic_order": "none"}, "run_times": {"this_property": ["r²SCAN+rVV10 single point with band energies, 6 runs (12 atoms, 32 k-points): from 11 s (bands at 52 k-points) to 32 s (bands at 255 k-points) on 16 vCPUs (Intel Xeon), summing to 2.2 min.", "BoltzTraP2, band interpolation and Boltzmann transport (12 atoms, 5 bands, 675 irreducible k-points): 23 s on 4 vCPUs (AMD EPYC).", "Together these used 37 vCPU-minutes."]}}